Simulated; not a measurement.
{"formula": "NdCo2Si2", "space_group": "I4/mmm", "property": "relaxed structure and formation energy", "method": {"name": "r²SCAN", "program": "our DFT code", "known_error": "On compounds of trivalent lanthanides with 4f in the core in our tests, it missed measured volumes by 1.5% and five formation enthalpies by 0.1 eV per atom on average. Its competing phases and elements may have used one too. Put on one zero, their energies agreed within 0.13 meV per atom in nine of ten, but about one magnetic run in fifty ended in another state."}, "notes": ["A learned potential took the relaxation's first steps, and DFT finished it. No distortion of lower symmetry was looked for, except any that an order of spins or orbitals brings, so the crystal may be unstable against one.", "The hull is built from a list of measured and predicted phases of these elements, in the same method. Most of those were relaxed by a learned potential and then loosely by DFT, which in a few left the potential's cell as it was.", "The states at the Fermi level are averaged over about 0.1 eV.", "The formation energy is relative to double hcp Nd, ferromagnetic fcc Co (lower in r²SCAN than its usual form) and diamond Si.", "Nd is calculated as trivalent, with its 4f electrons held in the core, so their moment and levels are left out. Its PAW file is pslibrary's, regenerated with an added f projector that was set by agreement with VASP.", "Holding 4f in the core leaves false steps in formation energy from one lanthanide to the next. The energy above the hull mostly cancels these steps. r²SCAN puts the magnetic metals Cr, Fe and Co too low in energy beside many of their compounds, so one that has been made can seem unstable, most of all where that element is among its competing phases. In our tests, the formation energies of CoSb, Co₂P, Zr₂Co, HfCo₂, FeGe, FeSi and Cr₃Si lay about 0.1 to 0.2 eV per atom above measured ones, but those of Pt's alloys with Cr or Fe (CrPt₃, FePt, FePt₃ and Fe₃Pt) lay about as far below. A frozen 4f shell overstates the lanthanides' contraction. In our r²SCAN tests against measured cells, insulators' volumes were typically 2% too large with Pr or Nd and 1 to 2% too small with Dy to Tm, against 0.5% too large with Y, La or Lu."], "structure": {"cell": {"a": 3.91, "c": 10.004}, "sites": [["Nd", "2a", 0, 0, 0], ["Co", "4d", 0, 0.5, 0.25], ["Si", "4e", 0, 0, 0.3651]], "relaxed_in": "r²SCAN", "before_relaxation": {"source": "a measured one from the Crystallography Open Database", "space_group": "I4/mmm", "cell": {"a": 3.96, "c": 9.91}, "sites": [["Nd", "2a", 0, 0, 0], ["Co", "4d", 0, 0.5, 0.25], ["Si", "4e", 0, 0, 0.38]]}}, "values": {"formation_energy_eV_per_atom": -0.688, "energy_above_hull_meV_per_atom": 5, "band_gap_eV": 0.0, "states_at_fermi_level_per_eV_per_atom": 0.47, "unenhanced_sommerfeld_coefficient_mJ_per_K2_per_mol_of_atoms": 1.1, "density_g_per_cm3": 6.91, "volume_Å3_per_atom": 15.3, "magnetic_order_without_4f_moments": "none", "dimensions_of_bonding": 3, "is_polar": false, "nearest_neighbours_Å": {"Co–Si": 2.27, "Nd–Si": 3.08}, "neighbours": {"Nd": "8 Si at 3.08 Å, 8 Co at 3.17 Å and 4 Nd at 3.91 Å [2 more Si at 3.65 Å]", "Co": "4 Si at 2.27 Å, 4 Co at 2.76 Å and 4 Nd at 3.17 Å", "Si": "4 Co at 2.27 Å, 1 Si at 2.70 Å and 4 Nd at 3.08 Å [1 more Nd at 3.65 Å]"}, "lowest_mixture_of_other_formulas": [{"formula": "NdCo3Si2", "space_group": "Imma", "share_of_atoms": 0.6, "formation_energy_eV_per_atom": -0.533, "structure_is_by_analogy": true}, {"formula": "NdCoSi2", "space_group": "Cmcm", "share_of_atoms": 0.4, "formation_energy_eV_per_atom": -0.71, "structure_is_from": "the Materials Project"}], "energy_above_that_mixture_meV_per_atom": -84}, "measured": ["Measured at an unlisted temperature: a = 3.960 Å and c = 9.910 Å (Rossi et al., Journal of the Less-Common Metals 58, 203, 1978; COD 1521865). The relaxed volume is 1.6% smaller. In the measured cell, the relaxed fractional coordinates put every atom within 0.15 Å of its measured place. One Si atom's nearest neighbours in the measured crystal include Si at 2.38 Å, and in the relaxed one those two lie 2.70 Å apart.", "The measured magnetic order of its Nd atoms is antiferromagnetic, in a simple collinear pattern, by neutron diffraction, on a single crystal, at low temperature (Shigeoka et al., Le Journal de Physique Colloques, 1988). The calculation holds the 4f electrons of Nd in the core, and so leaves out their moments.", "The measured Néel temperature of its Nd atoms is 32 K, by magnetic and neutron diffraction measurements, on a single crystal (Shigeoka et al., Le Journal de Physique Colloques, 1988). The calculation holds the 4f electrons of Nd in the core, and so leaves out their moments.", "The measured direction of the moments of its Nd atoms is along c, at 4.2 K, by neutron diffraction, on a powder (Leciejewicz et al., Solid State Communications, 1983). The calculation holds the 4f electrons of Nd in the core, and so leaves out their moments.", "A real order can be non-collinear, or repeat over a longer distance than any of the few arrangements that are calculated.", "Measured: volume 15.54 Å³/atom (diffraction)."], "notes_on_the_results": {"notes": ["The crystal lies 5 meV per atom above another structure of this formula, one from the Materials Project in space group I4/mmm, which starts out like this one and relaxes to a lower minimum. That structure has a formation energy of −0.693 eV per atom and 15.5 Å³ per atom, and is listed with 5 atoms in its primitive cell. On its own mesh of k-points, that structure's gap is zero in r²SCAN.", "No lower state came from starting with parallel or opposed spins."]}, "run_times": {"relaxation_and_ground_state": ["The learned potential PET-OMat, first guess at the structure, which DFT may not use (5 atoms): 8 s on 4 vCPUs (AMD EPYC).", "Our DFT code, r²SCAN single point, 11 runs: from 5 s (5 atoms, 400 k-points, light settings) to 21 s (10 atoms, 200 k-points, spin-polarised, light settings) on 4 vCPUs (AMD EPYC), summing to 2.0 min.", "Our DFT code, r²SCAN relaxation (5 atoms, 512 k-points, 6 steps): 9 s on 4 vCPUs (AMD EPYC).", "Our DFT code, r²SCAN single point with band energies (5 atoms, 576 k-points, bands at 284 k-points): 14 s on 4 vCPUs (AMD EPYC).", "Together these used 10 vCPU-minutes."]}}